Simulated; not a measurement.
{"formula": "Rb3AgMo2O8", "space_group": "P-3m1", "property": "electric field gradients and quadrupole couplings", "method": {"name": "r²SCAN", "program": "dft", "known_error": "In our tests on 74 crystals, 83 quadrupole couplings of various elements lay typically 10% from the measured ones, and within 25% four times in five, though small ones can be far off."}, "notes": ["The gradients are for atoms at rest. Vzz is the tensor's principal value of largest size. A coupling is the size of eQVzz/h, for the isotope's tabulated quadrupole moment Q (Stone, IAEA, INDC(NDS)-0833, 2021). A site's number counts its element's sites in the structure's order.", "The remaining notes are on the crystal's structure and ground state.", "r²SCAN puts Cu's and Ag's filled d levels too high, so such a compound's gap is typically 0.8 to 1.5 eV too narrow, and can close."], "values": {"sites": {"Rb1": {"Vzz_1e21_V_per_m2": -6.12, "asymmetry": 0.0, "Vzz_axis": "along c", "isotope": "87Rb", "quadrupole_coupling_size_MHz": 19.7, "highest_NQR_line_MHz": 9.87}, "Rb2": {"Vzz_1e21_V_per_m2": -0.66, "asymmetry": 0.0, "Vzz_axis": "along c (towards a neighbouring O)", "isotope": "87Rb", "quadrupole_coupling_size_MHz": 2.13, "highest_NQR_line_MHz": 1.06}, "Ag": {"Vzz_1e21_V_per_m2": -4.33, "asymmetry": 0.0}, "Mo": {"Vzz_1e21_V_per_m2": -4.48, "asymmetry": 0.0, "isotope": "95Mo", "quadrupole_coupling_size_MHz": 2.38, "highest_NQR_line_MHz": 0.714}, "O1": {"Vzz_1e21_V_per_m2": 0.87, "asymmetry": 0.0, "isotope": "17O", "quadrupole_coupling_size_MHz": 0.541, "highest_NQR_line_MHz": 0.162}, "O2": {"Vzz_1e21_V_per_m2": 2.6, "asymmetry": 0.4, "isotope": "17O", "quadrupole_coupling_size_MHz": 1.61, "highest_NQR_line_MHz": 0.469}}}, "structure": {"cell": {"a": 6.124, "c": 7.934}, "sites": [["Rb", "1a", 0, 0, 0], ["Rb", "2d", "1/3", "2/3", 0.3469], ["Ag", "1b", 0, 0, 0.5], ["Mo", "2d", "1/3", "2/3", 0.7836], ["O", "2d", "1/3", "2/3", 0.0046], ["O", "6i", 0.1772, 0.8228, 0.7023]], "relaxed_in": "r²SCAN", "starting_structure": "a calculated one from the Alexandria database"}, "ground_state": {"method": "r²SCAN", "program": "dft", "energy_above_hull_meV_per_atom": 2, "magnetic_order": "none"}, "run_times": {"this_property": ["r²SCAN single point with electric field gradients (14 atoms, 144 k-points): 17 s on 4 vCPUs (Intel Xeon)."]}}